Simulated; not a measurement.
{"formula": "BaPdGe2Si", "space_group": "I4mm", "property": "relaxed structure and formation energy", "method": {"name": "r²SCAN", "program": "dft", "known_error": "On alloys and other crystals with few anions or none in our tests, it missed measured formation enthalpies by 0.05 eV per atom and volumes by 1.5% on average. Its competing phases and elements may have used any of our builds. Put on one zero, their energies agreed within 0.13 meV per atom in nine of ten, but about one magnetic run in fifty ended in another state."}, "notes": ["A learned potential took the relaxation's first steps, and DFT finished it. No distortion of lower symmetry was looked for, except any that an order of spins or orbitals brings, so the crystal may be unstable against one.", "The hull is built from a list of measured and predicted phases of these elements, in the same method. Most of those were relaxed by a learned potential and then loosely by DFT, which in a few left the potential's cell as it was.", "In our tests the cohesive energies of 22 transition metals missed by 0.4 eV per atom on average, and a compound carries its elements' errors in proportion.", "The states at the Fermi level are averaged over about 0.1 eV.", "Our list of phases has no other structure of this formula, so none was compared."], "values": {"formation_energy_eV_per_atom": -0.548, "energy_above_hull_meV_per_atom": 36, "cohesive_energy_eV_per_atom": 4.26, "band_gap_eV": 0.0, "states_at_fermi_level_per_eV_per_atom": 0.36, "unenhanced_sommerfeld_coefficient_mJ_per_K2_per_mol_of_atoms": 0.86, "density_g_per_cm3": 6.58, "volume_Å3_per_atom": 21.05, "magnetic_order": "none", "dimensions_of_bonding": 3, "is_polar": true, "nearest_neighbours_Å": {"Pd–Si": 2.51, "Pd–Ge": 2.56, "Ba–Si": 3.39}, "neighbours": {"Ba": "4 Si at 3.39 Å, 8 Ge (4 at 3.39 and 4 at 3.45 Å) and 4 Pd at 3.51 Å [1 more Si at 4.03 Å]", "Pd": "1 Si at 2.51 Å, 4 Ge at 2.56 Å and 4 Ba at 3.51 Å", "Ge": "2 Pd at 2.56 Å, 2 Si at 2.68 Å, 4 Ge at 3.21 Å and 4 Ba (2 at 3.39 and 2 at 3.45 Å)", "Si": "1 Pd at 2.51 Å, 4 Ge at 2.68 Å and 4 Ba at 3.39 Å [1 more Ba at 4.03 Å]"}, "lowest_mixture_of_other_formulas": [{"formula": "BaGe2", "space_group": "Pnma", "share_of_atoms": 0.6, "formation_energy_eV_per_atom": -0.631, "structure_is_from": "the Materials Project"}, {"formula": "Pd2Si", "space_group": "P-62m", "share_of_atoms": 0.3, "formation_energy_eV_per_atom": -0.683, "structure_is_from": "the Materials Project"}, {"formula": "Si", "share_of_atoms": 0.1}], "energy_above_that_mixture_meV_per_atom": 36}, "structure": {"cell": {"a": 4.534, "c": 10.239}, "sites": [["Ba", "2a", 0, 0, 0], ["Pd", "2a", 0, 0, 0.3614], ["Ge", "4b", 0, 0.5, 0.246], ["Si", "2a", 0, 0, 0.6068]], "relaxed_in": "r²SCAN", "before_relaxation": {"source": "a calculated one from the Open Quantum Materials Database", "space_group": "I4mm", "cell": {"a": 4.57, "c": 10.338}, "sites": [["Ba", "2a", 0, 0, 0], ["Pd", "2a", 0, 0, 0.3623], ["Ge", "4b", 0, 0.5, 0.2459], ["Si", "2a", 0, 0, 0.6062]]}}, "notes_on_the_results": {"notes": ["The formation energy is relative to bcc Ba, fcc Pd (ferromagnetic in r²SCAN, unlike the real metal; the moments lower that metal by about 10 meV per Pd atom), diamond Ge and diamond Si.", "No moments survive from a start with parallel spins."]}, "run_times": {"relaxation_and_ground_state": ["The learned potential PET-MAD, first guess at the structure, which DFT may not use (5 atoms): 11 s on 4 vCPUs (AMD EPYC).", "r²SCAN single point, 4 runs (5 atoms): from 7 s (75 k-points, spin-polarised) to 21 s (864 k-points) on 4 vCPUs, summing to 47 s.", "r²SCAN relaxation (5 atoms, 400 k-points, 5 steps): 13 s on 4 vCPUs (AMD EPYC).", "r²SCAN single point with band energies (5 atoms, 400 k-points, bands at 199 k-points): 28 s on 4 vCPUs (AMD EPYC).", "Together these used 6.6 vCPU-minutes."]}}